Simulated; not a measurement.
{"series": "Loss of OH from Se(OH)Z as a radical, in the gas", "what_changes": "the ligand Z, which stays", "about": "These values are gathered from the members' own records, and the series may have further members that aren't given here. A pair of members is compared in the methods that have both. The methods disagree on it if two put it in opposite orders, each by more than any stated margin, and it's otherwise too close to tell if one is within that margin. Signs are counted likewise. A percentage is null where the mean size is within the margin. Agreement between methods doesn't show that they're right.", "quantities": [{"quantity": "the reaction's enthalpy at 298 K, in kJ/mol", "methods_and_checks": ["Single points, in Gaussian bases, on PBE0-D3(BJ) structures, with shared vibrational and spin–orbit terms. CCSD(T) is in a triple-zeta basis, with MP2's correction to quadruple zeta. A member may never have been made. The check that follows covers only the members that are marked as within it. On 36 measured main-group bond enthalpies (nearly all to H, halogens or alkyls, and none of them to Ga or In), ωB97M-V is off by a mean of 10 kJ/mol (3.1%), and passes the marks that were set beforehand."], "members": [{"member": "SeH(OH) (Z = H)", "ωB97M-V": 253.9, "PBE0-D3(BJ)": 252.3, "r²SCAN-D4": 249.3, "ωB97M(2)": 261.6, "CCSD(T)": 253.1}, {"member": "SeMe(OH) (Z = Me)", "ωB97M-V": 263.2, "PBE0-D3(BJ)": 260.0, "r²SCAN-D4": 258.0, "ωB97M(2)": 271.6, "CCSD(T)": 263.0}, {"member": "SeCl(OH) (Z = Cl)", "ωB97M-V": 267.9, "PBE0-D3(BJ)": 265.4, "r²SCAN-D4": 265.6, "ωB97M(2)": 275.9, "CCSD(T)": 266.7}, {"member": "Se(OH)2 (Z = OH, hydroxo)", "ωB97M-V": 284.6, "PBE0-D3(BJ)": 281.3, "r²SCAN-D4": 280.5, "ωB97M(2)": 292.0, "CCSD(T)": 283.9}], "agreement": {"margin": 4.0, "all methods": {"on_each_member's_sign": {"agree": 4, "disagree": 0}, "on_each_pair's_order": {"agree": 5, "disagree": 0, "too_close_to_tell": 1}}, "PBE0-D3(BJ) against ωB97M-V": {"on_each_member's_sign": {"agree": 4, "disagree": 0}, "on_each_pair's_order": {"agree": 6, "disagree": 0}, "mean_difference": -2.65, "mean_absolute_difference_as_percent_of_the_mean_size": 1.0, "mean_absolute_difference_in_changes_between_members_as_percent_of_their_mean_size": 6.0}, "r²SCAN-D4 against ωB97M-V": {"on_each_member's_sign": {"agree": 4, "disagree": 0}, "on_each_pair's_order": {"agree": 6, "disagree": 0}, "mean_difference": -4.05, "mean_absolute_difference_as_percent_of_the_mean_size": 1.5, "mean_absolute_difference_in_changes_between_members_as_percent_of_their_mean_size": 9.5}, "ωB97M(2) against ωB97M-V": {"on_each_member's_sign": {"agree": 4, "disagree": 0}, "on_each_pair's_order": {"agree": 6, "disagree": 0}, "mean_difference": 7.88, "mean_absolute_difference_as_percent_of_the_mean_size": 2.9, "mean_absolute_difference_in_changes_between_members_as_percent_of_their_mean_size": 3.4}, "CCSD(T) against ωB97M-V": {"on_each_member's_sign": {"agree": 4, "disagree": 0}, "on_each_pair's_order": {"agree": 5, "disagree": 0, "too_close_to_tell": 1}, "mean_difference": -0.725, "mean_absolute_difference_as_percent_of_the_mean_size": 0.3, "mean_absolute_difference_in_changes_between_members_as_percent_of_their_mean_size": 3.2}}}, {"quantity": "the length of the bond that breaks, in Å", "methods_and_checks": ["Relaxed in PBE0-D3(BJ), in the DFT code. On 33 measured gas-phase bond lengths, PBE0-D3(BJ) is off by a mean of 0.009 Å (0.5%), and passes the marks that were set beforehand."], "members": [{"member": "SeH(OH) (Z = H)", "PBE0-D3(BJ)": 1.8}, {"member": "SeMe(OH) (Z = Me)", "PBE0-D3(BJ)": 1.804}, {"member": "SeCl(OH) (Z = Cl)", "PBE0-D3(BJ)": 1.773}, {"member": "Se(OH)2 (Z = OH, hydroxo)", "PBE0-D3(BJ)": 1.783}]}]}